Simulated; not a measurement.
{"formula": "LiScSiO4", "space_group": "Pnma", "property": "surface energy and band edges", "of": {"face": "(1 0 0)", "termination": "Sc, with 2 O at 0.60 Å beneath it as cut"}, "method": {"name": "r²SCAN on a slab, with HSE06 for the band edges that are marked so", "program": "dft", "known_error": "In our tests on ten faces, ionisation energies were on average 0.4 eV off in HSE06 and 0.8 in r²SCAN, and up to 1.1 and 1.7 too low (MgO), and seven faces' affinities 0.3 and 0.4 eV off on average, and up to 0.9 and 1.2; the surface energy is untested."}, "notes": ["The band edges are the crystal's own, and leave out the face's states in the gap.", "The cut breaks 20.9 Sc–O (2.12 to 2.18 Å) bonds per nm², for the two new faces together.", "The slab is bare and stoichiometric. A learned potential (PET-OMat) chose its cut and starting positions, from which r²SCAN relaxed it, with its middle held. A reconstruction may have been missed.", "The remaining notes are on the crystal's structure and ground state.", "The gap in r²SCAN is typically 20 to 30% too narrow, by our tests."], "caution": "Some of these results are doubtful; see the notes after them.", "structure": {"cell": {"a": 10.414, "b": 5.97, "c": 4.807}, "sites": [["Li", "4a", 0, 0, 0], ["Sc", "4c", 0.2256, 0.25, 0.4924], ["Si", "4c", 0.4094, 0.25, 0.9314], ["O", "4c", 0.0528, 0.25, 0.699], ["O", "4c", 0.4004, 0.25, 0.2646], ["O", "8d", 0.1679, 0.5393, 0.2824]], "relaxed_in": "r²SCAN", "starting_structure": "a measured one from the Crystallography Open Database", "slab": {"atoms": 56, "thickness_A": 20.8, "surface_cell": {"a": 4.81, "b": 5.97, "gamma": 90.0}}}, "values": {"surface_energy_J_per_m2": 2.04, "ionisation_energy_eV": 4.86, "electron_affinity_eV": -0.43, "ionisation_energy_hse06_eV": 5.55, "electron_affinity_hse06_eV": -1.1, "gap_at_face_eV": 2.84, "filled_surface_states_above_valence_top_eV": 0.84, "empty_surface_states_below_conduction_bottom_eV": 1.61, "tensile_surface_stress_averaged_over_directions_N_per_m": -0.4, "outer_atoms_move_out_from_slab_middle_A": {"Sc": -0.35}}, "ground_state": {"method": "r²SCAN", "program": "dft", "energy_above_hull_meV_per_atom": 0, "magnetic_order": "none"}, "notes_on_the_results": {"notes": ["The lowest of the face's empty states lies only 1.18 eV under the vacuum level, and so may reach well outside the face."]}, "run_times": {"this_property": ["The learned potential PET-OMat, first guess at the structure, which DFT may not use (28 atoms): 15 s on 4 vCPUs (AMD EPYC).", "The learned potential PET-OMat, screening and relaxations of candidate slabs, 4 runs: from 3.4 min (at most 128 atoms, 1 face) to 15 min (at most 128 atoms, 12 faces) on 16 vCPUs (AMD EPYC), summing to 31 min.", "r²SCAN relaxation in a fixed cell, 5 runs (cell with vacuum): from 9 s (28 atoms, 12 k-points, 6 steps) to 73 s (56 atoms, 8 k-points, 22 steps) on 16 vCPUs (AMD EPYC), summing to 2.6 min.", "r²SCAN single point, 6 runs (cell with vacuum): from 12 s (56 atoms, 6 k-points) to 51 s (84 atoms, 10 k-points) on 16 vCPUs, summing to 2.4 min.", "r²SCAN single point, 5 runs (28 atoms): from 12 s (60 k-points) to 25 s (20 k-points, cell with vacuum) on 4 vCPUs (AMD EPYC), summing to 82 s.", "r²SCAN single point with band energies, 2 runs (cell with vacuum): 40 s (84 atoms, 10 k-points, bands at 18 k-points) and 43 s (56 atoms, 20 k-points, bands at 28 k-points) on 16 vCPUs.", "r²SCAN single point with band energies, 2 runs (28 atoms, bands at 1 k-point): 13 s (16 k-points) and 15 s (30 k-points) on 4 vCPUs (AMD EPYC).", "HSE06 single point with band energies (28 atoms, 16 k-points, bands at 1 k-point): 13 s on 16 vCPUs (AMD EPYC).", "HSE06 single point, 2 runs (cell with vacuum): 16 s (28 atoms, 9 k-points) and 74 s (56 atoms, 6 k-points) on 16 vCPUs (AMD EPYC).", "Together these used 11 vCPU-hours.", "These runs were for 4 cuts of its faces together."]}}